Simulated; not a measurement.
{"formula": "Sc6GeS5", "space_group": "C2/m", "property": "orbital make-up of the electronic states", "method": {"name": "r²SCAN, with Löwdin's projections of the states", "program": "our DFT code", "known_error": "In our tests on 61 crystals, our DFT code and VASP agreed within 0.05 eV on a centre and 1 point on a share nine times in ten, but another choice of orbitals often changes a share by 10 to 60% of itself, and typically moves a centre by 0.1 eV, or by 0.3 for an early metal's d and 0.7 for a metal's p."}, "notes": ["Our DFT code projects the states on free atoms' orbitals, made orthogonal by Löwdin's method, and our own script averages over energy, so counts and shares are approximate.", "A shell's centre is the mean energy of the middle 80% of its filled states, over all its element's atoms, and its marks are the means around their 10% and 90% points. Its count includes its share of the bonds, so a formally empty shell has one too.", "Energies are from the Fermi level, and states are counted down to −17 eV. A shell may have gaps between its marks, so its centre is a mean and needn't be a level. Weight in a distant band can pull a mark far out, and the centre too.", "Densities of states are of both spins, and are converged to about 5%, except beside narrow peaks and in dips. Those at the Fermi level are averaged over about 0.1 eV, so beside a steep edge they take in its tail.", "The rest of the states lies in shells that aren't named, such as most elements' outer s, or in no orbital, as between the atoms. Most metals' empty p shells aren't projected on, so their neighbours' counts and shares take in part of that weight.", "The d shell of Sc is wide enough to take in part of the neighbours' states, so its weight in the filled states and at the Fermi level can be too high."], "values": {"filled_shells": {"Sc 3d": {"electrons_per_atom": 1.9, "centre_eV": -3.5, "lower_mark_eV": null, "upper_mark_eV": -0.3}, "Ge 4s": {"electrons_per_atom": 1.4, "centre_eV": -9.16, "lower_mark_eV": -9.4, "upper_mark_eV": -7.1}, "Ge 4p": {"electrons_per_atom": 3.4, "centre_eV": -2.45, "lower_mark_eV": -5.1, "upper_mark_eV": -1.9}, "S 3p": {"electrons_per_atom": 4.8, "centre_eV": -5.49, "lower_mark_eV": -6.7, "upper_mark_eV": -4.4}}, "states_at_the_fermi_level_per_eV_per_atom": 0.43, "mean_states_per_eV_per_atom_in_ranges_from_the_fermi_level": {"−1.5 to 0 eV": 0.22, "−0.3 to 0 eV": 0.39, "0 to 0.3 eV": 0.48, "0 to 1.5 eV": 0.86}, "shares_at_the_fermi_level_percent": {"Sc 3d": 85, "S 3p": 6, "Ge 4p": 2, "the rest": 7}, "states_at_the_fermi_level_per_eV_per_atom_of_its_element": {"Sc 3d": 0.73, "Ge 4s": 0.003, "Ge 4p": 0.11, "S 3p": 0.058}}, "structure": {"cell": {"a": 6.452, "b": 11.171, "c": 6.451, "beta": 109.49}, "sites": [["Sc", "4i", 0.25, 0, 0.7514], ["Sc", "8j", 0.2507, 0.3341, 0.7507], ["Ge", "2a", 0, 0, 0], ["S", "2d", 0, 0.5, 0.5], ["S", "4g", 0, 0.3332, 0], ["S", "4h", 0, 0.1674, 0.5]], "relaxed_in": "r²SCAN", "starting_structure": "a calculated one from the Alexandria database"}, "ground_state": {"method": "r²SCAN", "program": "our DFT code", "energy_above_hull_meV_per_atom": 7, "magnetic_order": "none"}, "notes_on_the_results": {"notes": ["Part of Sc 3d lies far down, among the s bands, which pull its lower mark down to −9.3 eV, so that isn't given as a value.", "Within 1.5 eV of the Fermi level the density of states, per eV and atom and averaged over about 0.1 eV, is highest (1.49) at the upper end of that range. Within 1.5 eV of the Fermi level it is lowest (0.062) at the lower end of that range."]}, "run_times": {"this_property": ["Our DFT code, r²SCAN single point with density of states (12 atoms, 294 k-points, 1,584-point k-mesh for the density of states): 38 s on 16 vCPUs (AMD EPYC)."]}}